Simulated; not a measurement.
{"material": "amorphous Al₀.₅Hf₀.₅O₁.₅N₀.₁₇ on GaP", "family": "amorphous insulators on silicon, germanium and other cubic channels", "design": {"channel": "GaP", "host": "Hf", "guest": "Al", "share": 0.5, "nitrogen": 0.1}, "what": "one periodic stack of amorphous Al₀.₅Hf₀.₅O₁.₅N₀.₁₇ and GaP(001), with two interfaces", "formula": "Al24Ga48Hf24N10O81P40", "method": "A stack is periodic, with two abrupt interfaces on GaP(001), and has no native oxide, interlayer, hydrogen or fixed charge. Both of the channel's faces end in Ga. The insulator has just enough extra anions to take the electrons of the faces' cut bonds. The insulator was melted and quenched between the faces by the learned potential PET-MAD, with every mass set to 25 u, under restraints that keep the channel whole, its back bonds free of anions, the anions apart and the film unpolarised. Then r²SCAN relaxed it for up to about eight steps at one k-point, with the channel's inner planes held, and lined up the two sides by the potentials at their atoms. The insulator's edges are medians over 6 cells of the glass alone, which PET-MAD quenched and r²SCAN relaxed. They are from PBE0 with 1/ε∞ of exact exchange, in one snapshot of PET-MAD's zero-point and 300 K vibrations. The channel's edges are HSE06's at r²SCAN's lattice, with the valence edge raised as spin–orbit coupling raises r²SCAN's. The code is our DFT code, but for the channel's lattice and spin–orbit shift and the glass's ε∞, which are VASP's.", "check_against_measurements": {"summary": "This method failed its check, against internal photoemission from one group on 12 channels and photoemission from seven groups on silicon. Between channels, a change in the insulator's conduction edge over the channel's valence edge was 0.68 eV off (root mean square), where 0.5 was allowed and predicting no change gives 0.70. A change of insulator was 0.69 eV off for electrons, against 0.64, and 0.87 for holes, against 0.92. Without silica, both were about twice as far off as predicting no change. Against internal photoemission, the conduction edges of insulators other than silica lay 0.5 eV too low on silicon, on average, and 0.5 eV too high on germanium. Barriers for holes were 0.7 eV too high on average, and Al₂O₃'s and HfO₂'s on silicon 0.9 to 2.3 eV too high. Nine of the alloy channels weren't compared, SiGe among them. The channel's gap, which the barrier for electrons subtracts, is unchecked, as are the density, the permittivity and the bonds.", "properties": {}}, "caveats": ["The potential feels no long-range field, and it sets where the ions near the interface end up, and so the interface's dipole. Melting eight pairs again in r²SCAN moved their mean barriers by up to 0.7 eV, and the standard errors leave that out.", "A stack has a gap if r²SCAN gives it over 0.3 eV at its one k-point. The others are averaged in, and the mean is unsound if they are the majority.", "By our own rule, a cell is partly crystallised if its cations' strongest Bragg peak is over half a perfect crystal's. Glassy ones have 0.15 to 0.4 of it, and some lie between.", "The hybrid's gaps of these glasses can miss those of real films by about 2 eV either way. Silica's is 9.9 eV against a measured 8.9 (Afanas'ev and Stesmans, 2000)."], "against_photoemission": "This very pair wasn't compared. In the check's Al₂O₃ on GaP, the insulator's conduction edge over the channel's valence edge is 0.21 eV below one group's measured value, and the barrier for holes is 1.27 eV above what follows from that group's gap of the insulator. Nitrogen moves the valence edge, and this design may miss by another amount.", "this_stack": {"electron_barrier_ev": 1.752, "hole_barrier_ev": 1.756, "r2scan_gap_at_one_k_point_ev": 2.055}, "mean_of_all_stacks": {"electron_barrier_ev": 1.646, "hole_barrier_ev": 1.864, "percent_with_a_gap": 100.0}, "partly_crystallised": false, "strongest_bragg_peak_of_the_cations": 0.201, "mean_atom_of_the_channel_faces": {"bonds_to_insulator_anions": 2.0, "bonds_to_insulator_cations": 0.188, "bonds_along_the_face": 0.0, "share_with_under_four_bonds": 0.125}, "largest_force_left_ev_angstrom": 0.123, "quench_ps": 13.8, "structure_from_learned_potential": {"lattice_angstrom": [[10.9, 0.0, 0.0], [0.0, 10.9, 0.0], [0.0, 0.0, 31.061]], "sites_fractional": [["Ga", 0.0592, 0.056, 0.4347], ["Ga", 0.2658, 0.261, 0.4416], ["Ga", 0.0175, 0.5109, 0.4374], ["Ga", 0.2598, 0.7048, 0.4399], ["Ga", 0.5362, 0.0173, 0.4428], ["Ga", 0.7241, 0.2551, 0.4351], ["Ga", 0.4679, 0.5132, 0.4463], ["Ga", 0.7225, 0.7011, 0.4417], ["P", 0.1298, 0.3723, 0.3947], ["P", 0.3901, 0.1271, 0.399], ["P", 0.1372, 0.874, 0.4029], ["P", 0.3809, 0.6204, 0.3876], ["P", 0.6074, 0.3825, 0.3944], ["P", 0.8823, 0.1336, 0.3987], ["P", 0.6333, 0.8665, 0.4], ["P", 0.8771, 0.6229, 0.3961], ["Ga", 0.002, 0.2533, 0.3508], ["Ga", 0.258, 0.0007, 0.3544], ["Ga", 0.0032, 0.7561, 0.3535], ["Ga", 0.2474, 0.4962, 0.3492], ["Ga", 0.5001, 0.2495, 0.3503], ["Ga", 0.7572, 0.9994, 0.3539], ["Ga", 0.506, 0.7559, 0.3504], ["Ga", 0.748, 0.4968, 0.3518], ["P", 0.125, 0.125, 0.3071], ["P", 0.375, 0.375, 0.3071], ["P", 0.125, 0.625, 0.3071], ["P", 0.375, 0.875, 0.3071], ["P", 0.625, 0.125, 0.3071], ["P", 0.875, 0.375, 0.3071], ["P", 0.625, 0.625, 0.3071], ["P", 0.875, 0.875, 0.3071], ["Ga", 0.0, 0.0, 0.2632], ["Ga", 0.25, 0.25, 0.2632], ["Ga", 0.0, 0.5, 0.2632], ["Ga", 0.25, 0.75, 0.2632], ["Ga", 0.5, 0.0, 0.2632], ["Ga", 0.75, 0.25, 0.2632], ["Ga", 0.5, 0.5, 0.2632], ["Ga", 0.75, 0.75, 0.2632], ["P", 0.125, 0.375, 0.2193], ["P", 0.375, 0.125, 0.2193], ["P", 0.125, 0.875, 0.2193], ["P", 0.375, 0.625, 0.2193], ["P", 0.625, 0.375, 0.2193], ["P", 0.875, 0.125, 0.2193], ["P", 0.625, 0.875, 0.2193], ["P", 0.875, 0.625, 0.2193], ["Ga", 0.0, 0.25, 0.1755], ["Ga", 0.25, 0.0, 0.1755], ["Ga", 0.0, 0.75, 0.1755], ["Ga", 0.25, 0.5, 0.1755], ["Ga", 0.5, 0.25, 0.1755], ["Ga", 0.75, 0.0, 0.1755], ["Ga", 0.5, 0.75, 0.1755], ["Ga", 0.75, 0.5, 0.1755], ["P", 0.125, 0.125, 0.1316], ["P", 0.375, 0.375, 0.1316], ["P", 0.125, 0.625, 0.1316], ["P", 0.375, 0.875, 0.1316], ["P", 0.625, 0.125, 0.1316], ["P", 0.875, 0.375, 0.1316], ["P", 0.625, 0.625, 0.1316], ["P", 0.875, 0.875, 0.1316], ["Ga", 0.0086, 0.9924, 0.0882], ["Ga", 0.2438, 0.2525, 0.0874], ["Ga", 0.9987, 0.4978, 0.0874], ["Ga", 0.2549, 0.7493, 0.089], ["Ga", 0.5007, 0.003, 0.0862], ["Ga", 0.7483, 0.2469, 0.0877], ["Ga", 0.5032, 0.5009, 0.0885], ["Ga", 0.7544, 0.7418, 0.0855], ["P", 0.1138, 0.373, 0.0419], ["P", 0.3736, 0.1345, 0.0442], ["P", 0.1411, 0.8725, 0.0423], ["P", 0.3711, 0.62, 0.0448], ["P", 0.6303, 0.3808, 0.0445], ["P", 0.8715, 0.108, 0.0472], ["P", 0.6341, 0.8732, 0.0403], ["P", 0.8756, 0.6063, 0.0387], ["Ga", 0.9805, 0.2365, 0.0029], ["Ga", 0.241, 0.0259, 0.9984], ["Ga", 0.0248, 0.7265, 0.0048], ["Ga", 0.2475, 0.4929, 0.9989], ["Ga", 0.4712, 0.2982, 0.0046], ["Ga", 0.8017, 0.9541, 0.9982], ["Ga", 0.4895, 0.7536, 0.0055], ["Ga", 0.7622, 0.4586, 0.9897], ["Hf", 0.0113, 0.0739, 0.8336], ["Al", 0.5377, 0.2233, 0.754], ["O", 0.2103, 0.5523, 0.739], ["O", 0.4544, 0.1065, 0.6087], ["N", 0.5248, 0.377, 0.6283], ["O", 0.145, 0.5962, 0.4628], ["Al", 0.8702, 0.7191, 0.6505], ["Hf", 0.1344, 0.8769, 0.6751], ["N", 0.7345, 0.4925, 0.8458], ["O", 0.5455, 0.5781, 0.7092], ["O", 0.6526, 0.2569, 0.7927], ["O", 0.7277, 0.9071, 0.7448], ["O", 0.3747, 0.6382, 0.4822], ["O", 0.954, 0.2134, 0.5332], ["Al", 0.4529, 0.1089, 0.9295], ["O", 0.4357, 0.2338, 0.8942], ["Al", 0.6074, 0.4324, 0.6815], ["Hf", 0.5581, 0.8493, 0.9048], ["O", 0.092, 0.034, 0.8936], ["O", 0.5636, 0.6805, 0.874], ["O", 0.026, 0.5258, 0.8861], ["Al", 0.1688, 0.9315, 0.7721], ["Hf", 0.4476, 0.0028, 0.5499], ["O", 0.4474, 0.8008, 0.9532], ["N", 0.3013, 0.032, 0.9388], ["O", 0.1649, 0.9193, 0.8285], ["N", 0.7761, 0.4079, 0.6724], ["O", 0.1509, 0.2066, 0.8184], ["O", 0.6647, 0.1541, 0.6544], ["O", 0.3651, 0.5286, 0.5695], ["O", 0.1676, 0.115, 0.6034], ["N", 0.1883, 0.298, 0.9121], ["O", 0.6317, 0.8849, 0.838], ["O", 0.1326, 0.6136, 0.9706], ["Al", 0.6565, 0.5339, 0.7939], ["O", 0.8173, 0.1187, 0.709], ["Al", 0.3126, 0.0853, 0.6328], ["O", 0.0636, 0.0588, 0.6884], ["O", 0.598, 0.8839, 0.5696], ["O", 0.559, 0.1944, 0.9663], ["Hf", 0.758, 0.8289, 0.5471], ["O", 0.146, 0.3662, 0.5351], ["Al", 0.575, 0.2148, 0.6124], ["O", 0.6449, 0.6977, 0.7855], ["Hf", 0.4854, 0.781, 0.8132], ["O", 0.4643, 0.8429, 0.7512], ["O", 0.9203, 0.2501, 0.6332], ["Hf", 0.9028, 0.5799, 0.8371], ["Al", 0.4058, 0.9765, 0.7232], ["O", 0.3374, 0.8888, 0.579], ["O", 0.5851, 0.0341, 0.9121], ["O", 0.0624, 0.7905, 0.9101], ["O", 0.7817, 0.6688, 0.6965], ["O", 0.7459, 0.3259, 0.4915], ["Hf", 0.1404, 0.5585, 0.6744], ["O", 0.1856, 0.6641, 0.5487], ["O", 0.5006, 0.6748, 0.6137], ["Al", 0.3937, 0.342, 0.6661], ["Al", 0.1663, 0.1402, 0.9278], ["Al", 0.7965, 0.2368, 0.6695], ["O", 0.6673, 0.1161, 0.4661], ["O", 0.3745, 0.6396, 0.8017], ["Al", 0.9643, 0.1178, 0.7355], ["O", 0.3173, 0.9725, 0.6739], ["O", 0.9018, 0.7188, 0.7982], ["Hf", 0.2559, 0.5272, 0.5166], ["Hf", 0.8809, 0.8596, 0.9122], ["O", 0.8324, 0.9799, 0.5302], ["Al", 0.1148, 0.6363, 0.914], ["Al", 0.5112, 0.5159, 0.593], ["Hf", 0.8108, 0.3023, 0.8212], ["O", 0.2456, 0.6704, 0.8828], ["N", 0.4974, 0.3399, 0.7147], ["O", 0.8224, 0.0358, 0.9433], ["Al", 0.3445, 0.3562, 0.9165], ["N", 0.202, 0.7159, 0.6456], ["Hf", 0.1622, 0.179, 0.5367], ["O", 0.9526, 0.585, 0.6415], ["Al", 0.6013, 0.8018, 0.6201], ["Hf", 0.7798, 0.8531, 0.8025], ["Hf", 0.0894, 0.3529, 0.8631], ["Hf", 0.306, 0.711, 0.593], ["Al", 0.2807, 0.1929, 0.7839], ["O", 0.6325, 0.5187, 0.557], ["N", 0.1501, 0.1513, 0.4711], ["O", 0.4331, 0.2103, 0.8016], ["O", 0.2744, 0.3315, 0.7543], ["Hf", 0.5252, 0.3204, 0.843], ["O", 0.3175, 0.4798, 0.6759], ["O", 0.2899, 0.0417, 0.7605], ["O", 0.9387, 0.468, 0.488], ["O", 0.3341, 0.1396, 0.5342], ["N", 0.61, 0.8805, 0.6706], ["Hf", 0.3897, 0.4922, 0.7416], ["O", 0.6886, 0.257, 0.8744], ["O", 0.6325, 0.5634, 0.4636], ["Al", 0.9817, 0.3745, 0.5315], ["O", 0.7661, 0.7561, 0.6067], ["O", 0.5375, 0.0777, 0.7277], ["Hf", 0.2224, 0.8834, 0.8869], ["O", 0.3958, 0.8712, 0.8624], ["O", 0.694, 0.5224, 0.9426], ["O", 0.1934, 0.4637, 0.8237], ["O", 0.0247, 0.0025, 0.7713], ["O", 0.8958, 0.1698, 0.7894], ["O", 0.3507, 0.3946, 0.4698], ["O", 0.1008, 0.1304, 0.9799], ["O", 0.923, 0.8444, 0.978], ["Hf", 0.6242, 0.7549, 0.7177], ["O", 0.4014, 0.45, 0.873], ["Hf", 0.1052, 0.413, 0.7617], ["Al", 0.3095, 0.5616, 0.8455], ["O", 0.9643, 0.8394, 0.6614], ["O", 0.836, 0.2999, 0.9698], ["Hf", 0.7516, 0.504, 0.5134], ["O", 0.0884, 0.4042, 0.6411], ["N", 0.3703, 0.4006, 0.9719], ["O", 0.6483, 0.1752, 0.5638], ["O", 0.999, 0.5156, 0.7209], ["O", 0.7133, 0.8217, 0.9349], ["O", 0.043, 0.265, 0.7238], ["Al", 0.693, 0.5959, 0.8933], ["Al", 0.8397, 0.5183, 0.7127], ["Al", 0.6764, 0.023, 0.698], ["O", 0.8325, 0.6925, 0.8841], ["O", 0.966, 0.4152, 0.8095], ["O", 0.8818, 0.4421, 0.569], ["O", 0.4845, 0.9483, 0.4917], ["O", 0.7719, 0.4765, 0.7617], ["O", 0.1719, 0.8241, 0.7326], ["Al", 0.9158, 0.4291, 0.6264], ["O", 0.9406, 0.2328, 0.8672], ["O", 0.7813, 0.704, 0.5011], ["Hf", 0.7169, 0.1804, 0.9316], ["Hf", 0.0929, 0.2195, 0.6575], ["Hf", 0.7749, 0.1547, 0.522], ["O", 0.5142, 0.4562, 0.7951], ["O", 0.8795, 0.9453, 0.8511], ["O", 0.2872, 0.2239, 0.6621]]}, "structure_after_r2scan": {"lattice_angstrom": [[10.9, 0.0, 0.0], [0.0, 10.9, 0.0], [0.0, 0.0, 31.061]], "sites_fractional": [["Ga", 0.054, 0.0573, 0.4348], ["Ga", 0.2618, 0.2629, 0.4426], ["Ga", 0.011, 0.5145, 0.437], ["Ga", 0.2542, 0.7087, 0.4391], ["Ga", 0.5327, 0.0212, 0.4423], ["Ga", 0.7231, 0.2567, 0.4346], ["Ga", 0.4608, 0.5163, 0.4457], ["Ga", 0.7165, 0.7042, 0.441], ["P", 0.126, 0.374, 0.3952], ["P", 0.3873, 0.1306, 0.3989], ["P", 0.1347, 0.8758, 0.4028], ["P", 0.3759, 0.6224, 0.3869], ["P", 0.6051, 0.3832, 0.3943], ["P", 0.8793, 0.1347, 0.398], ["P", 0.6285, 0.8683, 0.3996], ["P", 0.8719, 0.6255, 0.3954], ["Ga", 0.0017, 0.253, 0.3507], ["Ga", 0.2573, 0.0016, 0.3545], ["Ga", 0.0024, 0.756, 0.3535], ["Ga", 0.2454, 0.495, 0.3492], ["Ga", 0.4999, 0.2495, 0.3501], ["Ga", 0.755, 0.9986, 0.3537], ["Ga", 0.5042, 0.7549, 0.3502], ["Ga", 0.7463, 0.4961, 0.3517], ["P", 0.125, 0.125, 0.3071], ["P", 0.375, 0.375, 0.3071], ["P", 0.125, 0.625, 0.3071], ["P", 0.375, 0.875, 0.3071], ["P", 0.625, 0.125, 0.3071], ["P", 0.875, 0.375, 0.3071], ["P", 0.625, 0.625, 0.3071], ["P", 0.875, 0.875, 0.3071], ["Ga", 0.0, 0.0, 0.2632], ["Ga", 0.25, 0.25, 0.2632], ["Ga", 0.0, 0.5, 0.2632], ["Ga", 0.25, 0.75, 0.2632], ["Ga", 0.5, 0.0, 0.2632], ["Ga", 0.75, 0.25, 0.2632], ["Ga", 0.5, 0.5, 0.2632], ["Ga", 0.75, 0.75, 0.2632], ["P", 0.125, 0.375, 0.2193], ["P", 0.375, 0.125, 0.2193], ["P", 0.125, 0.875, 0.2193], ["P", 0.375, 0.625, 0.2193], ["P", 0.625, 0.375, 0.2193], ["P", 0.875, 0.125, 0.2193], ["P", 0.625, 0.875, 0.2193], ["P", 0.875, 0.625, 0.2193], ["Ga", 0.0, 0.25, 0.1755], ["Ga", 0.25, 0.0, 0.1755], ["Ga", 0.0, 0.75, 0.1755], ["Ga", 0.25, 0.5, 0.1755], ["Ga", 0.5, 0.25, 0.1755], ["Ga", 0.75, 0.0, 0.1755], ["Ga", 0.5, 0.75, 0.1755], ["Ga", 0.75, 0.5, 0.1755], ["P", 0.125, 0.125, 0.1316], ["P", 0.375, 0.375, 0.1316], ["P", 0.125, 0.625, 0.1316], ["P", 0.375, 0.875, 0.1316], ["P", 0.625, 0.125, 0.1316], ["P", 0.875, 0.375, 0.1316], ["P", 0.625, 0.625, 0.1316], ["P", 0.875, 0.875, 0.1316], ["Ga", 0.0008, 0.9988, 0.0868], ["Ga", 0.2417, 0.2543, 0.0869], ["Ga", 0.9963, 0.5004, 0.0873], ["Ga", 0.2501, 0.7541, 0.0885], ["Ga", 0.498, 0.0054, 0.0862], ["Ga", 0.7462, 0.248, 0.0869], ["Ga", 0.4997, 0.5043, 0.0882], ["Ga", 0.7523, 0.744, 0.0857], ["P", 0.1085, 0.3743, 0.0414], ["P", 0.372, 0.1379, 0.0429], ["P", 0.1365, 0.88, 0.0416], ["P", 0.3648, 0.6226, 0.0444], ["P", 0.6262, 0.3844, 0.044], ["P", 0.8589, 0.1068, 0.0441], ["P", 0.6266, 0.8729, 0.0413], ["P", 0.8721, 0.6109, 0.0387], ["Ga", 0.9713, 0.2396, 0.0024], ["Ga", 0.2347, 0.034, 0.9968], ["Ga", 0.0174, 0.7359, 0.0045], ["Ga", 0.2395, 0.4985, 0.9985], ["Ga", 0.4654, 0.3056, 0.0035], ["Ga", 0.7775, 0.9484, 0.9921], ["Ga", 0.4804, 0.7584, 0.005], ["Ga", 0.7575, 0.4664, 0.9895], ["Hf", 0.9976, 0.0897, 0.8326], ["Al", 0.5247, 0.2339, 0.753], ["O", 0.1977, 0.5652, 0.7385], ["O", 0.4411, 0.1164, 0.6087], ["N", 0.5125, 0.3862, 0.6273], ["O", 0.138, 0.6016, 0.4613], ["Al", 0.8569, 0.7275, 0.6506], ["Hf", 0.1204, 0.8874, 0.6745], ["N", 0.7272, 0.5097, 0.8451], ["O", 0.5317, 0.5893, 0.708], ["O", 0.6393, 0.2657, 0.7919], ["O", 0.7139, 0.9189, 0.7436], ["O", 0.3679, 0.6419, 0.4812], ["O", 0.9431, 0.2203, 0.5324], ["Al", 0.4449, 0.1203, 0.9277], ["O", 0.4218, 0.2431, 0.8922], ["Al", 0.5943, 0.442, 0.6805], ["Hf", 0.5498, 0.8621, 0.9051], ["O", 0.0796, 0.0478, 0.8924], ["O", 0.5566, 0.6939, 0.8756], ["O", 0.0168, 0.5406, 0.8868], ["Al", 0.1531, 0.944, 0.7712], ["Hf", 0.4394, 0.0148, 0.5496], ["O", 0.4397, 0.8188, 0.9543], ["N", 0.2924, 0.0432, 0.9367], ["O", 0.1546, 0.933, 0.8273], ["N", 0.763, 0.4173, 0.6713], ["O", 0.137, 0.2224, 0.817], ["O", 0.6531, 0.1629, 0.6527], ["O", 0.3544, 0.537, 0.5686], ["O", 0.1554, 0.1225, 0.603], ["N", 0.1764, 0.31, 0.9111], ["O", 0.6208, 0.8965, 0.837], ["O", 0.1253, 0.6231, 0.9705], ["Al", 0.645, 0.5465, 0.7936], ["O", 0.8043, 0.1296, 0.7082], ["Al", 0.2995, 0.0958, 0.6324], ["O", 0.0498, 0.0691, 0.688], ["O", 0.5886, 0.8915, 0.5681], ["O", 0.5521, 0.206, 0.9637], ["Hf", 0.7492, 0.8347, 0.5468], ["O", 0.1362, 0.3736, 0.5336], ["Al", 0.562, 0.2239, 0.6112], ["O", 0.6315, 0.7093, 0.7844], ["Hf", 0.4732, 0.7952, 0.8123], ["O", 0.4496, 0.8562, 0.7506], ["O", 0.9081, 0.2598, 0.6324], ["Hf", 0.894, 0.5972, 0.8384], ["Al", 0.3907, 0.9891, 0.7226], ["O", 0.3282, 0.8979, 0.5774], ["O", 0.5766, 0.047, 0.9091], ["O", 0.0551, 0.8033, 0.9088], ["O", 0.7679, 0.6766, 0.6964], ["O", 0.7374, 0.3307, 0.4907], ["Hf", 0.1276, 0.5693, 0.6737], ["O", 0.1773, 0.6753, 0.5466], ["O", 0.4901, 0.6834, 0.6125], ["Al", 0.3804, 0.3529, 0.6652], ["Al", 0.1566, 0.1514, 0.9268], ["Al", 0.7836, 0.2464, 0.6683], ["O", 0.6663, 0.117, 0.4649], ["O", 0.365, 0.6515, 0.8015], ["Al", 0.9508, 0.1308, 0.7349], ["O", 0.3034, 0.9829, 0.6733], ["O", 0.8883, 0.7314, 0.798], ["Hf", 0.2466, 0.5346, 0.5159], ["Hf", 0.8765, 0.8755, 0.9111], ["O", 0.8214, 0.9856, 0.5299], ["Al", 0.1081, 0.6495, 0.9143], ["Al", 0.5006, 0.5248, 0.5918], ["Hf", 0.7969, 0.3191, 0.8195], ["O", 0.238, 0.6825, 0.8827], ["N", 0.4839, 0.3509, 0.7138], ["O", 0.8182, 0.0501, 0.9404], ["Al", 0.3336, 0.366, 0.9154], ["N", 0.1887, 0.7268, 0.6443], ["Hf", 0.1522, 0.186, 0.5364], ["O", 0.9399, 0.5944, 0.6408], ["Al", 0.5906, 0.8104, 0.6188], ["Hf", 0.7681, 0.8674, 0.8013], ["Hf", 0.0761, 0.3672, 0.8632], ["Hf", 0.2952, 0.721, 0.5921], ["Al", 0.2663, 0.2059, 0.7827], ["O", 0.6215, 0.5246, 0.5556], ["N", 0.1436, 0.1539, 0.4709], ["O", 0.4191, 0.2202, 0.8], ["O", 0.262, 0.3451, 0.7538], ["Hf", 0.5113, 0.3292, 0.8418], ["O", 0.3038, 0.4903, 0.6749], ["O", 0.2731, 0.0553, 0.7588], ["O", 0.9295, 0.4745, 0.4873], ["O", 0.3248, 0.1525, 0.5341], ["N", 0.599, 0.8902, 0.6694], ["Hf", 0.3774, 0.5038, 0.7412], ["O", 0.6762, 0.2747, 0.8733], ["O", 0.6249, 0.5673, 0.462], ["Al", 0.9717, 0.3809, 0.5309], ["O", 0.7547, 0.7635, 0.6065], ["O", 0.523, 0.0891, 0.726], ["Hf", 0.2129, 0.8979, 0.8858], ["O", 0.3868, 0.8831, 0.8622], ["O", 0.688, 0.5355, 0.9433], ["O", 0.1811, 0.4779, 0.8235], ["O", 0.0086, 0.0146, 0.7709], ["O", 0.8847, 0.1872, 0.7878], ["O", 0.3442, 0.399, 0.4694], ["O", 0.095, 0.1381, 0.9793], ["O", 0.9155, 0.8506, 0.9765], ["Hf", 0.6102, 0.7652, 0.7166], ["O", 0.3896, 0.4608, 0.8722], ["Hf", 0.0924, 0.4265, 0.7615], ["Al", 0.2988, 0.5736, 0.8452], ["O", 0.9504, 0.8473, 0.6624], ["O", 0.8291, 0.3094, 0.9688], ["Hf", 0.7424, 0.5094, 0.5124], ["O", 0.076, 0.4139, 0.6406], ["N", 0.3624, 0.4069, 0.971], ["O", 0.6306, 0.1785, 0.5619], ["O", 0.9847, 0.5259, 0.7206], ["O", 0.7052, 0.8472, 0.9383], ["O", 0.0321, 0.2763, 0.7229], ["Al", 0.6837, 0.6068, 0.8936], ["Al", 0.8254, 0.5257, 0.7125], ["Al", 0.6632, 0.0336, 0.6967], ["O", 0.8201, 0.7088, 0.8856], ["O", 0.9535, 0.434, 0.8091], ["O", 0.8721, 0.4495, 0.5683], ["O", 0.4729, 0.9606, 0.4912], ["O", 0.7544, 0.4801, 0.7606], ["O", 0.1565, 0.8355, 0.732], ["Al", 0.9046, 0.4381, 0.626], ["O", 0.9265, 0.2485, 0.8659], ["O", 0.7715, 0.7099, 0.5006], ["Hf", 0.7106, 0.193, 0.9296], ["Hf", 0.0804, 0.2297, 0.6571], ["Hf", 0.7642, 0.1602, 0.522], ["O", 0.5031, 0.4671, 0.7946], ["O", 0.8683, 0.9589, 0.8496], ["O", 0.2736, 0.2349, 0.6614]]}, "definitions": "The barrier for holes is the channel's valence edge less the insulator's, and that for electrons is the insulator's conduction edge less the channel's. By our own rule, the glass's valence edge passes over one filled level for every 20 anions, which in oxides usually puts it 0.2 to 0.7 eV under the highest, and with nitrogen can put it further. Its conduction edge passes over up to as many empty levels that are spread over fewer than ten atoms.", "run_times": ["r²SCAN and HSE06 on the channel's crystal in our DFT code (8 atoms): 15 s on 16 vCPUs (AMD EPYC).", "melt, quench and vibrations of the glass with PET-MAD, 6 runs (112 atoms): 1,191 to 1,265 s each on 4 vCPUs (Intel Xeon).", "r²SCAN relaxation of the glass in our DFT code, 6 runs (112 atoms): 150 to 450 s each on 16 vCPUs (AMD EPYC).", "levels of the glass in our DFT code, once with HSE06 and twice with dielectric-dependent PBE0, 6 runs (112 atoms): 351 to 1,227 s each on 16 vCPUs (AMD EPYC, Intel Xeon).", "melt and quench of the insulator on the channel with PET-MAD, 10 runs (227 atoms): 668 to 1,456 s each on 16 vCPUs (AMD EPYC, Intel Xeon).", "r²SCAN relaxation of the stack in our DFT code, 10 runs (227 atoms): 194 to 784 s each on 16 vCPUs (AMD EPYC, Intel Xeon)."]}